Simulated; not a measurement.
{"formula": "HfTiO4", "space_group": "P-1", "property": "a calculation that gave no result", "of": {"calculation": "a search for hops corrected by DFT", "settings": {"ion": "O", "by": "vacancy", "directions": 3}}, "method": {"name": "a search for hops corrected by DFT, for the crystal as relaxed in r²SCAN", "program": "UPET 0.3.1, and the DFT code"}, "notes": ["The remaining notes are on the crystal's structure and ground state.", "In a wide-gap oxide of Ti, V, Nb, Ta, Mo or W, the gap in r²SCAN is typically 0 to 15% below the measured edge of absorption, by our tests."], "structure": {"cell": {"a": 4.88, "b": 5.021, "c": 5.354, "alpha": 94.65, "beta": 92.22, "gamma": 94.22}, "sites": [["Hf", "2i", 0.0248, 0.2801, 0.2184], ["Ti", "2i", 0.473, 0.2427, 0.6911], ["O", "2i", 0.218, 0.0831, 0.8826], ["O", "2i", 0.2474, 0.5915, 0.0779], ["O", "2i", 0.2557, 0.524, 0.5628], ["O", "2i", 0.291, 0.0434, 0.3849]], "relaxed_in": "r²SCAN", "starting_structure": "an ordered model of a disordered alloy, made by putting other elements into a structure from the Materials Project or the Crystallography Open Database and relaxing it with the learned potential PET-OMat"}, "ground_state": {"method": "r²SCAN", "program": "dft", "energy_above_hull_meV_per_atom": 16, "magnetic_order": "none"}, "notes_on_the_results": {"notes": ["No barrier is given for O by vacancies in all three directions, since one candidate hop's saddle wasn't reached or wasn't sought, and the learned potential's rough energy halfway along it leaves open that this hop gives a lower path. The search ran in the learned potential PET-MAD, in a supercell of 72 atoms that repeats every 9.0 Å, with the crystal's lattice held. The vacancy is made by removing O²⁻, against a uniform background charge. As the potential relaxes it in this supercell, without DFT, the vacancy is lowest at O4. It is 0.28 eV higher at O1, 0.35 eV higher at O3 and 0.56 eV higher at O2. In r²SCAN, O4 is the lowest, and O1 is 0.26 eV higher, O3 is 0.31 eV higher and O2 is 0.52 eV higher. Energies are counted from the vacancy's lowest form, and the potential's values, in the same supercell, are in brackets. Those come from structures that the potential relaxed and DFT didn't. The vacancy's hops calculated in r²SCAN are one from O1 to O2, of 2.67 Å, with its saddle at 0.91 eV (0.97); one from O3 to O3, of 2.53 Å, at 0.93 eV (1.06); one from O2 to O2, of 2.60 Å, at 1.19 eV (1.34); one from O4 to O3, of 2.84 Å, at 1.20 eV (1.22); one from O3 to O2, of 2.75 Å, at 1.31 eV (1.42); one from O3 to O2, of 2.64 Å, at 1.38 eV (1.47). The potential's own energies, on structures that it relaxed and DFT didn't, give 1.34 eV in this supercell. Taken as they stand, DFT's give a path in all three directions at 1.19 eV. That figure fails a check, so it may be far off, and doesn't count as a value. The path also needs 4 other kinds of hop, with lower saddles, which only the potential calculated. The potential's own figures are also in doubt, since the top of a hop that may decide the barrier changes from 0.70 to 0.43 eV between supercells of 72 and 288 atoms. Within one search, any second potential only recalculates the energies, with no atom moved, and its figures aren't given here."]}, "run_times": {"this_calculation": ["The learned potential PET-MAD, relaxations and nudged elastic bands for a vacancy's hops (71 atoms, at least 19 paths, minima and saddles relaxed again with 287 atoms): 55 min on 16 vCPUs (Intel Xeon).", "The learned potential PET-MAD, finite-difference Hessian to precondition DFT's steps, 10 runs (71 atoms): 59 s to 1.9 min each on 4 vCPUs (AMD EPYC), summing to 14 min.", "r²SCAN single point, 21 runs (71 atoms, 1 k-point, charged cell): 15 to 29 s each on 4 vCPUs, summing to 6.9 min.", "Together these used 16 vCPU-hours."]}}